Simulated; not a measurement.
{"formula": "RbFePaO4", "space_group": "Imma", "property": "band gap", "method": {"name": "HSE06, without phonons or spin–orbit coupling, but for the values that name the coupling", "program": "dft", "known_error": "In our tests on 44 magnetic insulators of 3d metals, HSE06 missed the measured gap, mostly an edge of absorption, by 0.7 eV on average, and was usually too wide."}, "notes": ["Whether the gap is direct is judged in the zone of the magnetic cell, which is twice as large as the crystal's primitive cell and folds its bands.", "Excitations within a partly filled d shell can absorb light far below this gap.", "That is with the moments along c, and is only an estimate, since a magnet's band edges may be other states in the two methods.", "The remaining notes are on the crystal's structure and ground state.", "Few compounds of Pa have been made, so a missing competing phase is likelier than usual.", "r²SCAN+U can choose the wrong magnetic order, or give one to a crystal that really has none."], "caution": "The crystal's structure or ground state is in some doubt; see the notes after the results.", "structure": {"cell": {"a": 7.361, "b": 7.679, "c": 8.254}, "sites": [["Rb", "4e", 0, 0.25, 0.6658], ["Fe", "4a", 0, 0, 0], ["Pa", "4c", 0.25, 0.25, 0.25], ["O", "8h", 0, 0.0725, 0.24], ["O", "8i", 0.195, 0.25, 0.0074]], "relaxed_in": "r²SCAN+U (U = 2.5 eV on Fe)", "starting_structure": "a calculated one from the Alexandria database"}, "values": {"band_gap_eV": 3.59, "gap_type": "direct", "least_direct_gap_eV": 3.59, "band_gap_with_spin_orbit_eV": 3.51, "sizes_of_the_largest_moments_within_atomic_spheres_μB": {"Fe": 3.42}}, "ground_state": {"method": "r²SCAN+U", "program": "dft", "energy_above_hull_meV_per_atom": 229, "band_gap_eV": 2.76, "band_gap_with_spin_orbit_eV": 2.68, "magnetic_order": "antiferromagnetic", "kind_of_order_is_decided_in_this_method": false}, "notes_on_the_results": {"notes": ["The gap with spin–orbit coupling is HSE06's, less the 0.08 eV that the coupling takes from the gap in r²SCAN+U on this structure.", "The remaining notes are on the crystal's structure and ground state.", "The lowest calculated mixture of competing phases rests on the fitted energy of Fe, with which that metal's compounds are usually off by 0.1 eV for each of its atoms, and seldom by over 0.3. Alloys and other metal-rich compounds of Fe are left out in r²SCAN+U, and one of them might lower the mixture.", "The magnetic order is undecided, since the lowest states are too close to rank with confidence."]}, "run_times": {"this_property": ["HSE06 single point with band energies (28 atoms, 3×3×3 k-mesh, bands at 8 k-points, spin-polarised): 18 min on 16 vCPUs (Intel Xeon)."]}}